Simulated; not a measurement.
{"material": "amorphous SiO₂/largely crystalline HfO₂ with an oxide layer of 50% Ca and 50% Mg", "family": "dipole layers between amorphous silica and largely crystalline hafnia", "design": {"dopant": "Mg", "codopant": "Ca", "share": 50}, "added_cations_1e14_per_cm2": {"Ca": 3.63, "Mg": 3.63}, "method": "Learned potentials made this structure. NEP89 quenched the two films, and PET-MAD relaxed them, and then, with every mass set to 25 u, melted the middle of the stack at 5000 K, held it at 3200 K for 4.5 ps, cooled it to 1400 K in 9 ps and then to 100 K, and relaxed it. r²SCAN at 500 eV (PAW, Γ point, dipole correction) then relaxed it for up to 12 steps, towards 0.12 eV/Å. Atoms tagged 0 stayed where the potentials put them, and those tagged 2 moved as one body. The undoped stacks' and crystalline oxides' values were calculated beforehand in the DFT code, with the same PAW files. A threshold shift is the vacuum step of a blank, which is the same stack with a layer of HfO₂, less this stack's.", "check_against_measurements": "This method missed its check: for six elements, differences between mean shifts were 0.32 V off, where 0.25 was allowed and predicting no change gives 0.44. That supports a large change's direction, and not its size. The other quantities are unchecked. No measured shift was compared for Ca.", "limits": "There is no silicon channel, gate metal or fixed charge, and the layer was put at the interface by hand. The potentials have no explicit long-range electrostatics. PET-MAD's energies favour large dipoles more than r²SCAN's do, so it probably exaggerates differences between layers. The slab's free faces can set its gap. The melt's height is fixed by an assumed volume for each oxide, which the added thickness mostly repeats.", "note": "This is one small glass. Its step scatters from glass to glass by 0.6 to 1.2 V, depending on the layer, so only the mean of many is a prediction. A state's shares are as the DFT code divides it among the atoms, and another division would give other shares.", "zero_of_the_shifts": "The blank only adds HfO₂ to HfO₂, which should shift nothing, yet its vacuum step lies 0.26 ± 0.05 V from that of the stack with no layer, for an unknown cause. So the zero of these shifts is unsure by about that much, and those from the blank were mostly more negative than the measured ones.", "threshold_shift_of_all_cells_V": {"mean": -0.598, "standard_error": 0.076, "cells": 128, "mean_from_the_stack_with_no_layer": -0.333}, "r2SCAN": {"vacuum_step_hafnia_less_silica_eV": -1.63, "slab_gap_eV": 4.129, "highest_filled_state_shares": {"Si": 0.05, "O": 0.94, "Hf": 0.0, "Ca": 0.01, "Mg": 0.01}, "lowest_empty_state_shares": {"Si": 0.0, "O": 0.4, "Hf": 0.6, "Ca": 0.0, "Mg": 0.0}, "threshold_shift_V": 0.104, "largest_force_left_eV_per_angstrom": 0.786, "dopants": {"Ca": {"effective_coordination_number": 4.79, "oxygen_bond_angstrom": 2.327, "share_of_its_oxygens_on_Si": 0.28, "share_of_its_oxygens_on_Hf": 0.72}, "Mg": {"effective_coordination_number": 3.86, "oxygen_bond_angstrom": 2.025, "share_of_its_oxygens_on_Si": 0.5, "share_of_its_oxygens_on_Hf": 0.56}}, "Si_O_Si_bridges": 42, "oxygens_on_one_Si": 12, "O_O_bonds": 0}, "structure_from_the_learned_potentials": {"cell_angstrom": [10.5, 10.5, 29.0], "elements": "Si Si O O Si O Si O Si Si O O O O O O Si O O Si O O Si O O O O O Si O O O O Si O O Si Si O O Si O Si Si O O Si Si O O O O O O Si O O O O O O O Si O O Si O Si Si O O Si O O O Hf Hf O Hf Hf O Hf Hf O O O O O O Hf O O O O O O O O O Hf Hf O O O Hf Hf O O O Hf O O O O Hf O Hf O O Hf Hf O Hf Hf Hf Hf O O O O O Hf O Hf O O O O O Hf O O O Hf O O Ca Ca Mg O O Mg Ca Ca O O Mg O O Mg", "tags": "1010111100011110001000011011000000011001111000111010100111000110000100011122122211121221221112212221211211121222212111221211212111222211212111221111111111111111", "positions_angstrom": [[10.047, 4.505, 11.795], [3.743, 7.962, 6.497], [8.769, 5.461, 18.989], [6.683, 7.696, 8.392], [7.965, 6.73, 11.588], [1.162, 7.636, 9.886], [4.364, 10.27, 10.245], [8.626, 5.274, 11.684], [7.82, 4.75, 7.55], [2.595, 2.684, 7.827], [5.491, 1.182, 6.664], [5.898, 10.138, 10.829], [6.063, 2.184, 11.655], [5.835, 0.86, 17.675], [8.233, 0.758, 11.091], [7.615, 5.301, 9.069], [2.109, 6.927, 8.807], [10.08, 1.79, 8.663], [6.431, 6.683, 10.887], [6.416, 6.373, 9.277], [4.412, 10.348, 8.626], [3.906, 3.559, 8.146], [4.159, 0.345, 7.089], [9.736, 0.677, 13.637], [9.869, 5.782, 15.014], [9.396, 4.462, 7.387], [3.823, 1.216, 10.794], [3.594, 9.044, 10.921], [6.806, 7.455, 6.78], [1.114, 6.364, 7.675], [6.284, 1.548, 9.16], [2.072, 2.208, 9.263], [2.573, 7.153, 5.645], [4.028, 4.717, 9.267], [5.128, 5.672, 8.614], [0.028, 3.796, 10.396], [10.169, 8.306, 9.918], [6.64, 1.864, 7.595], [7.368, 5.939, 6.525], [0.668, 5.416, 12.479], [2.827, 1.876, 13.894], [3.721, 2.776, 12.855], [0.02, 1.892, 12.906], [9.496, 8.738, 6.852], [3.752, 9.564, 6.197], [1.523, 3.654, 7.153], [3.873, 3.852, 16.032], [0.539, 2.302, 9.904], [4.412, 3.959, 10.645], [0.493, 5.216, 5.457], [7.698, 7.698, 12.869], [6.892, 3.44, 7.318], [2.756, 5.65, 9.573], [9.544, 8.254, 8.414], [1.056, 6.641, 6.083], [8.954, 7.516, 10.631], [10.445, 9.52, 10.903], [0.557, 1.549, 11.38], [3.296, 7.754, 8.062], [2.926, 1.389, 6.936], [8.011, 1.134, 7.197], [1.27, 2.392, 13.795], [4.493, 2.541, 11.466], [10.473, 7.84, 5.9], [5.292, 7.533, 6.165], [9.605, 1.288, 7.169], [10.063, 10.273, 6.787], [6.758, 1.056, 10.677], [0.107, 3.94, 6.449], [7.954, 8.522, 6.31], [10.096, 2.412, 6.061], [6.24, 5.573, 14.994], [3.061, 0.378, 18.2], [0.104, 9.341, 19.66], [1.939, 4.049, 21.726], [8.659, 0.548, 23.108], [7.297, 2.245, 17.744], [4.657, 7.554, 21.532], [3.412, 0.55, 23.117], [6.073, 2.3, 22.007], [5.329, 6.782, 14.436], [8.567, 7.362, 14.698], [2.116, 2.185, 18.256], [9.91, 4.052, 21.521], [0.717, 2.247, 19.859], [9.909, 0.551, 21.525], [4.708, 2.304, 23.484], [5.374, 9.303, 19.764], [4.658, 0.554, 21.529], [0.826, 5.8, 22.007], [0.662, 5.868, 19.903], [2.765, 7.44, 13.385], [8.436, 0.369, 17.818], [9.907, 7.551, 21.522], [1.938, 7.552, 21.727], [2.655, 7.85, 18.564], [9.956, 2.303, 23.482], [7.516, 9.301, 23.531], [7.516, 5.796, 23.536], [4.369, 7.43, 19.39], [6.073, 9.3, 22.009], [8.232, 2.449, 15.958], [6.38, 4.104, 18.032], [2.266, 2.3, 23.543], [9.749, 7.436, 19.384], [9.852, 0.708, 19.183], [5.421, 7.365, 17.731], [2.267, 9.301, 23.542], [0.16, 7.266, 17.697], [3.411, 7.55, 23.119], [7.188, 0.55, 21.716], [4.658, 4.058, 21.532], [1.938, 0.55, 21.729], [3.425, 5.522, 19.008], [0.825, 2.3, 22.011], [5.971, 2.273, 19.872], [7.008, 6.09, 18.2], [5.823, 5.837, 19.908], [9.957, 9.296, 23.482], [8.662, 7.547, 23.108], [10.147, 4.094, 19.398], [7.515, 2.298, 23.53], [4.678, 0.687, 19.342], [1.842, 6.118, 17.698], [0.824, 9.3, 22.01], [1.006, 6.641, 14.078], [7.188, 4.05, 21.717], [1.047, 4.087, 17.919], [1.878, 7.376, 15.942], [10.277, 8.099, 13.716], [7.185, 7.548, 21.724], [3.411, 4.05, 23.118], [9.957, 5.798, 23.479], [8.661, 4.048, 23.106], [3.399, 2.395, 19.79], [0.557, 0.929, 17.605], [4.708, 5.801, 23.493], [8.781, 2.58, 19.096], [2.265, 5.801, 23.538], [4.723, 3.977, 19.37], [2.966, 5.201, 15.989], [7.243, 6.272, 16.164], [4.71, 9.303, 23.488], [6.071, 5.798, 22.015], [8.267, 9.122, 15.541], [3.841, 3.293, 17.56], [4.852, 7.809, 12.377], [1.848, 9.406, 12.283], [3.594, 6.992, 15.169], [5.343, 4.306, 15.506], [9.603, 3.276, 12.872], [8.942, 0.541, 15.621], [6.818, 9.28, 17.44], [1.504, 9.293, 17.384], [3.278, 2.516, 15.338], [2.87, 0.305, 13.722], [9.055, 9.929, 12.185], [7.93, 7.856, 18.75], [7.392, 5.148, 13.994], [8.79, 3.994, 14.698]]}, "structure_after_r2SCAN": {"cell_angstrom": [10.5, 10.5, 29.0], "elements": "Si Si O O Si O Si O Si Si O O O O O O Si O O Si O O Si O O O O O Si O O O O Si O O Si Si O O Si O Si Si O O Si Si O O O O O O Si O O O O O O O Si O O Si O Si Si O O Si O O O Hf Hf O Hf Hf O Hf Hf O O O O O O Hf O O O O O O O O O Hf Hf O O O Hf Hf O O O Hf O O O O Hf O Hf O O Hf Hf O Hf Hf Hf Hf O O O O O Hf O Hf O O O O O Hf O O O Hf O O Ca Ca Mg O O Mg Ca Ca O O Mg O O Mg", "tags": "1010111100011110001000011011000000011001111000111010100111000110000100011122122211121221221112212221211211121222212111221211212111222211212111221111111111111111", "positions_angstrom": [[10.21, 4.672, 11.521], [3.743, 7.962, 6.497], [8.49, 6.107, 18.264], [6.683, 7.696, 8.392], [8.021, 6.889, 11.661], [1.094, 7.553, 9.892], [4.289, 10.349, 10.222], [8.928, 5.602, 11.371], [7.82, 4.75, 7.55], [2.595, 2.684, 7.827], [5.491, 1.182, 6.664], [5.798, 10.155, 10.848], [6.071, 2.176, 11.653], [5.503, 1.508, 16.95], [8.199, 0.708, 11.049], [7.615, 5.301, 9.069], [2.109, 6.927, 8.807], [10.08, 1.79, 8.663], [6.511, 6.756, 10.874], [6.416, 6.373, 9.277], [4.412, 10.348, 8.626], [3.906, 3.559, 8.146], [4.159, 0.345, 7.089], [9.734, 0.859, 13.455], [9.944, 5.977, 14.576], [9.396, 4.462, 7.387], [3.786, 1.293, 10.784], [3.39, 9.178, 10.786], [6.806, 7.455, 6.78], [1.114, 6.364, 7.675], [6.284, 1.548, 9.16], [2.072, 2.208, 9.263], [2.573, 7.153, 5.645], [4.028, 4.717, 9.267], [5.128, 5.672, 8.614], [0.098, 3.889, 10.153], [10.186, 8.406, 9.901], [6.64, 1.864, 7.595], [7.368, 5.939, 6.525], [0.938, 5.456, 12.158], [2.702, 1.933, 13.916], [3.754, 2.666, 12.906], [-0.023, 2.08, 12.746], [9.496, 8.738, 6.852], [3.752, 9.564, 6.197], [1.523, 3.654, 7.153], [3.709, 4.285, 15.292], [0.547, 2.354, 9.826], [4.388, 3.983, 10.676], [0.493, 5.216, 5.457], [7.923, 7.744, 13.018], [6.892, 3.44, 7.318], [2.79, 5.683, 9.597], [9.544, 8.254, 8.414], [1.056, 6.641, 6.083], [8.844, 7.996, 10.761], [10.608, 9.718, 10.693], [0.566, 1.654, 11.294], [3.296, 7.754, 8.062], [2.926, 1.389, 6.936], [8.011, 1.134, 7.197], [1.23, 2.553, 13.642], [4.515, 2.564, 11.483], [10.473, 7.84, 5.9], [5.292, 7.533, 6.165], [9.605, 1.288, 7.169], [10.063, 10.273, 6.787], [6.733, 1.032, 10.666], [0.107, 3.94, 6.449], [7.954, 8.522, 6.31], [10.096, 2.412, 6.061], [6.258, 5.777, 14.32], [2.76, 1.016, 17.499], [-0.221, 9.949, 19.03], [1.616, 4.702, 20.996], [8.335, 1.201, 22.378], [7.03, 2.822, 17.116], [4.334, 8.206, 20.803], [3.089, 1.203, 22.388], [5.75, 2.952, 21.278], [5.322, 7.007, 13.905], [9.045, 7.861, 14.736], [1.87, 2.847, 17.435], [9.586, 4.705, 20.792], [0.478, 2.872, 19.094], [9.585, 1.204, 20.796], [4.385, 2.956, 22.754], [5.132, 9.944, 19.029], [4.334, 1.206, 20.8], [0.502, 6.453, 21.278], [0.3, 6.58, 19.174], [2.79, 7.757, 13.136], [8.055, 0.944, 17.424], [9.584, 8.204, 20.793], [1.615, 8.205, 20.998], [2.342, 8.636, 18.069], [9.633, 2.955, 22.752], [7.193, 9.954, 22.802], [7.192, 6.449, 22.807], [4.107, 8.13, 18.672], [5.75, 9.953, 21.28], [8.144, 2.934, 15.478], [6.108, 4.676, 17.415], [1.942, 2.953, 22.813], [9.382, 8.13, 18.622], [9.64, 1.304, 18.512], [5.044, 7.859, 16.836], [1.943, 9.954, 22.812], [-0.246, 7.946, 16.835], [3.087, 8.203, 22.39], [6.864, 1.203, 20.986], [4.335, 4.71, 20.802], [1.614, 1.203, 21.0], [3.1, 6.256, 18.621], [0.502, 2.952, 21.282], [5.652, 2.904, 19.176], [6.726, 6.645, 17.455], [5.554, 6.499, 19.176], [9.634, 9.949, 22.752], [8.338, 8.199, 22.379], [9.81, 4.688, 18.685], [7.191, 2.95, 22.801], [4.379, 1.323, 18.617], [1.542, 6.751, 17.402], [0.501, 9.952, 21.281], [1.257, 6.596, 13.794], [6.865, 4.703, 20.988], [0.748, 4.76, 17.251], [2.038, 7.609, 15.692], [10.608, 8.411, 13.629], [6.861, 8.201, 20.994], [3.087, 4.703, 22.389], [9.633, 6.45, 22.749], [8.338, 4.7, 22.377], [3.122, 3.051, 18.964], [0.216, 1.468, 16.796], [4.384, 6.454, 22.764], [8.51, 3.202, 18.462], [1.941, 6.454, 22.809], [4.462, 4.645, 18.677], [2.758, 5.37, 14.583], [7.268, 6.393, 15.518], [4.386, 9.955, 22.758], [5.747, 6.45, 21.285], [8.311, 9.639, 15.238], [3.436, 4.378, 16.908], [4.619, 7.728, 11.902], [1.765, 9.589, 12.29], [3.808, 7.421, 14.929], [5.259, 4.558, 14.909], [9.649, 3.495, 12.6], [9.023, 1.038, 15.359], [6.553, 9.924, 16.677], [1.627, 9.937, 16.269], [3.1, 2.742, 15.285], [2.607, 0.355, 14.105], [9.148, 9.916, 12.038], [7.557, 8.445, 18.013], [7.22, 5.148, 13.251], [8.706, 4.396, 14.218]]}, "run_times": ["melt and quench of 2 cells with the learned potential PET-MAD, 64 runs (160 atoms): 2,110 to 10,808 s each on 4 vCPUs (AMD EPYC, Intel Xeon).", "r²SCAN relaxation, 128 runs (160 atoms): 82 to 822 s each on 16 vCPUs (AMD EPYC, Intel Xeon).", "HSE06 single point, 4 runs (160 atoms): 378 to 899 s each on 16 vCPUs (AMD EPYC, Intel Xeon)."]}